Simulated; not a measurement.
{"formula": "NiS", "space_group": "P6_3/m", "property": "electric field gradients and quadrupole couplings", "method": {"name": "r²SCAN", "program": "our DFT code", "known_error": "In our tests on 74 crystals, 83 quadrupole couplings of various elements lay typically 10% from the measured ones, and within 25% four times in five, though small ones can be far off."}, "notes": ["The gradients are for atoms at rest. Vzz is the tensor's principal value of largest size. A coupling is the size of eQVzz/h, for the isotope's tabulated quadrupole moment Q (Stone, IAEA, INDC(NDS)-0833, 2021).", "The gradient at Ni is less sure than the known error says. In our repeats of gradients over 0.3 × 10²¹ V/m² that passed our other checks, our DFT code's and VASP's sizes differed by over a quarter at 17 of 48 sites of Ni and 12 of 44 of Ir, against 4% of all others."], "caution": "Some of these results are doubtful; see the notes after them.", "structure": {"cell": {"a": 8.347, "c": 3.616}, "sites": [["Ni", "6h", 0.0465, 0.423, 0.25], ["S", "6h", 0.1126, 0.7084, 0.25]], "relaxed_in": "r²SCAN", "starting_structure": "a calculated one from the Alexandria database"}, "values": {"sites": {"Ni": {"Vzz_1e21_V_per_m2": 5.33, "asymmetry": 0.37, "isotope": "61Ni", "quadrupole_coupling_size_MHz": 20.9, "highest_NQR_line_MHz": 10.7}, "S": {"Vzz_1e21_V_per_m2": 2.74, "asymmetry": 0.92, "Vzz_axis": "at right angles to c", "isotope": "33S", "quadrupole_coupling_size_MHz": 4.6, "highest_NQR_line_MHz": 2.6}}}, "ground_state": {"method": "r²SCAN", "program": "our DFT code", "energy_above_hull_meV_per_atom": 54, "magnetic_order": "none"}, "notes_on_the_results": {"notes": ["By Löwdin's projections, S's p orbital along the axis of Vzz holds 1.49 electrons, and the two across it 1.57 each on average. These counts move charge from anions to cations, so they compare only between sites with like neighbours, and to about 0.03 electron. In our tests an imbalance of under 0.2 electron followed the gradient poorly.", "At Ni, a coarser mesh of k-points may change the gradient by up to a quarter, or by 0.04 × 10²¹ V/m² where it is small.", "Where the asymmetry is near 1, Vzz's sign and axis say little.", "The remaining notes are on the crystal's structure and ground state.", "The crystal lies 54 meV per atom above another structure of this formula, a measured one (COD 9009240) in space group P6_3/mmc."]}, "run_times": {"this_property": ["Our DFT code, r²SCAN single point with electric field gradients (12 atoms, 1,152 k-points): 17 s on 16 vCPUs (AMD EPYC).", "Our DFT code, r²SCAN single point with electric field gradients (12 atoms, 504 k-points): 24 s on 4 vCPUs (AMD EPYC).", "Our DFT code, r²SCAN single point (12 atoms, 504 k-points): 24 s on 4 vCPUs (AMD EPYC).", "Together these used 7.7 vCPU-minutes."]}}